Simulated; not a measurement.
{"formula": "CuAu5", "space_group": "Amm2", "property": "optical response and colour of a metal", "method": {"name": "r²SCAN", "program": "dft", "known_error": "In our tests on 21 metals, its reflectance near 633 nm missed the measured one by 4 percentage points in the median, but by 19 to 28 in copper, TiN and AuAl₂, and in an earlier test by 38 in VN."}, "notes": ["The spectrum is that of independent particles, without local fields or spin–orbit coupling. The free electrons' damping isn't calculated, but taken as 0.1 eV. The transitions between bands are smeared by 0.1 eV, and their lifetimes, which would smooth peaks and dips, are left out.", "A reflectance is a flat surface's at normal incidence, and the colour is that of its mirror reflection in daylight. They and ε are means over polarisations. The film is free-standing and has that mean ε, and the sunlight is AM1.5G. The sphere is far smaller than the wavelength, and a value for a range is a mean over photon energy.", "r²SCAN puts the filled d bands of Au too high, so any transitions from them begin too low, in a true metal by some tenths of an eV.", "The lowest plasmon is taken as the first energy at which ε₁ rises through zero with an ε₂ under 2, or under 5 if that zero is sharp."], "caution": "The crystal's structure or ground state is in some doubt; see the notes after the results.", "values": {"unscreened_plasma_energy_of_free_electrons_eV": 8.26, "least_unscreened_plasma_energy_over_polarisations_eV": 7.8, "polarisation_of_plasmon_and_onset": "none, as they are those of the mean ε", "lowest_plasmon_eV": null, "interband_onset_eV": null, "reflectance_percent": {"450 nm": 52, "550 nm": 60, "633 nm": 67, "650 nm": 71}, "permittivity_at_633_nm": {"ε1": -8.2, "ε2": 7.3}, "interband_ε2": {"0.5 eV": 42, "0.75 eV": 11, "1 eV": 4.5, "1.25 eV": 3.5, "1.5 eV": 2.7, "2 eV": 7.0, "3 eV": 7.3, "5 eV": 4.6}, "plasmonic_quality_−ε1/ε2_at_633_nm": 1.1, "colour_CIELAB": {"L*": 82, "a*": 1, "b*": 8, "C*": 8}, "sunlight_absorbed_by_an_opaque_piece_percent": 22, "daylight_through_a_10_nm_film_percent": 41, "width_of_hyperbolic_range_eV": 0.0, "absorption_of_a_small_sphere_in_water_um2_per_um3": {"400 to 700 nm": 30, "700 to 1350 nm": 1.6}, "mean_interband_ε2_from_800_to_2500_nm": 9.0}, "structure": {"cell": {"a": 4.748, "b": 2.883, "c": 14.67}, "sites": [["Cu", "2a", 0, 0, 0], ["Au", "2a", 0, 0, 0.342], ["Au", "2a", 0, 0, 0.6583], ["Au", "2b", 0.5, 0, 0.1101], ["Au", "2b", 0.5, 0, 0.4478], ["Au", "2b", 0.5, 0, 0.7786]], "relaxed_in": "r²SCAN", "starting_structure": "a calculated one from the Alexandria database"}, "ground_state": {"method": "r²SCAN", "program": "dft", "energy_above_hull_meV_per_atom": 35, "magnetic_order": "none"}, "notes_on_the_results": {"notes": ["The free electrons' plasma energy is 8.26 eV (8.4 along a, 8.5 along b and 7.8 along c). The mean ε₁ first rises through zero at 5.33 eV, but with an ε₂ of 4.3 that is too damped to count as a plasmon. With such a loss a zero counts only if its width is under a fifth of its energy, and this one's width is more than that energy. The mean ε has no plasmon up to 24 eV.", "Up to 8 eV, the mean ε₂ of the transitions between bands has a local peak of 8.5 at 2.2 eV. It is already over 1 at 0.3 eV, the lowest energy that is looked at, so no onset is given.", "At 633 nm, depending on the polarisation, it reflects 65% along a, 69% along b and 67% along c, a contrast of 3 points by the unrounded values.", "The absorption of a small sphere of it in water has no strong, clear peak between 0.5 and 5 eV, but rises to 79 μm² per μm³ by 5 eV. The sphere's plasmon needs ε₁ near −3.5 and a small ε₂.", "From 5.09 eV to 5.57 eV, ε₁ is negative for one polarisation and positive for another. But to count as hyperbolic it has to be larger in size than ε₂ in both, and no such range is 0.05 eV wide. Within that stretch it comes nearest at 5.38 eV, where ε is −0.26 + 4.1i along a, 0.14 + 4.2i along b and 0.27 + 4.3i along c.", "The remaining notes are on the crystal's structure and ground state.", "Another structure of this formula, one from Alexandria in space group P4/mmm, lies 34 meV per atom below the crystal."]}, "run_times": {"this_property": ["r²SCAN single point with independent-particle optics (6 atoms, 675 k-points, 91 bands, k·p interpolation between the k-points): 2.6 min on 4 vCPUs (Intel Xeon)."]}}